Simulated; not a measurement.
{"title": "Si in place of As, by its depth in GaAs(111)A-2×2", "sort": "surface segregation", "process": "epitaxy on GaAs from the vapour, or its doping, pretreatment or contamination", "equation": "Si (deep) + As (shallow) → Si (shallow) + As (deep)", "surface": "GaAs(111)A-2×2: one Ga vacancy in each 2×2 unit. It is clean.", "series": [{"series": "surface segregation, as its sublattice changes (dopant: Si; crystal: GaAs; face: (111)A-2×2; cover: none)", "what_changes": "its sublattice", "here": "anion sites"}, {"series": "surface segregation, as the dopant changes (its sublattice: anion sites; crystal: GaAs; face: (111)A-2×2; cover: none)", "what_changes": "the dopant", "here": "Si"}, {"series": "surface segregation, as the face changes (dopant: Si; its sublattice: anion sites; crystal: GaAs; cover: none)", "what_changes": "the face", "here": "(111)A-2×2"}], "method": {"slab": "The slab has 10 atomic layers, and was built at the bulk's r²SCAN+rVV10 lattice constants. Its lowest two layers are held, as is the underside's ending of H on three dangling bonds in four. The top's reconstruction and cover were chosen, and weren't tested against others. The dopant was relaxed from the lattice's sites, and from those with four neighbours in the lattice also with one bond stretched. No other form, such as an interstitial, was searched for. For this record DFT relaxed all but the 33 held atoms of the slab's 126 (Ga₅₇SiAs₅₉H₉), in a periodic cell of 13.83 by 13.83 Å at 60° (1.66 nm²) that is 27.5 Å high.", "dft": "Plane-wave PAW DFT in our DFT code, with a cutoff of 510 eV (around which the plane waves fade out), a 2×2 mesh of k-points shifted from Γ by 0.5 and 0.5 of a step, Gaussian smearing of 0.02 eV and a dipole correction. Structures were converged on r²SCAN+rVV10's own forces, to 0.03 eV/Å unless a doubt says otherwise, by our optimiser, in which a learned potential only chooses the next point. Each energy is then a single point with a search for lower electronic states, magnetic ones included. The values in HSE06-D3(BJ), rev-vdW-DF2 and RPBE are such single points on r²SCAN+rVV10's structures, and not those methods' own minima or saddles. RPBE has no dispersion term, so can put a state that dispersion binds, as it does a large adsorbed molecule, far too high.", "search": "Each slab was relaxed by DFT from the built lattice, with no search for rebuilt forms, so a lower form may exist.", "warnings": "The optimiser's points go through the program's interface for dynamics, which can warn of a trajectory's energy whenever the search jumps to an unrelated structure. A real change of electronic state at a given structure shows against its single point, and is then listed as a doubt."}, "known_errors": ["This sort of step missed our check against measurements. Against 6 measured segregation enthalpies on Si(001) and Ge(001), r²SCAN+rVV10 was off by 0.29 eV on average (53% of their mean size), and too low in 4. On the same structures the error was 0.30 eV (53%) in HSE06-D3(BJ), 0.26 eV (47%) in rev-vdW-DF2, 0.28 eV (51%) in RPBE. Of 9 differences over 0.3 eV between those cases, r²SCAN+rVV10 had the right sign in 8, and was off by 0.39 eV (72%) on average. The references are all one laboratory's, from growth that may not have reached equilibrium, and no compound was checked.", "On our structures, mostly of non-metals, VASP's single points repeated 133 of r²SCAN+rVV10's barriers to 0.008 eV on average (1% of their mean size), and 159 reaction energies to 0.012 eV (1%). A finer k-mesh moved such values by under 0.01 eV on average (under 1%), and by 0.17 eV at most.", "Segregation energies can depend more on the k-mesh than that average, where the dopant gives a carrier. A dopant can also give its carrier to the surface's own states, and its energy then needn't have levelled off by the deep reference's layer.", "Energies are electronic ones, extrapolated to no smearing, with no zero-point, thermal or entropy terms and no spin–orbit coupling. They hold for this slab and coverage, and the slab's size wasn't varied for this case."], "doubts": ["Some of these results are doubtful; see the notes after them."], "values": [{"quantity": "segregation energy to the second atomic layer (a fourfold site)", "definition": "The neutral slab's energy with the Si atom there, less that with it in the sixth atomic layer, so it's negative where the shallower site is favoured. There is one Si atom to 166 Å² of the face, so neither state is the dilute bulk's. Where a layer has several such sites, the lowest counts.", "eV": {"r²SCAN+rVV10": -0.07, "HSE06-D3(BJ)": -0.13, "rev-vdW-DF2": 0.03, "RPBE": -0.01}, "agreement": "The slab's 3 methods with dispersion lie on both sides of zero, and span 0.16 eV."}, {"quantity": "segregation energy to the second atomic layer (a threefold site)", "definition": "As for the value before, at this site.", "eV": {"r²SCAN+rVV10": 0.11, "HSE06-D3(BJ)": -0.16, "rev-vdW-DF2": 0.26, "RPBE": 0.23}, "agreement": "The slab's 3 methods with dispersion disagree on the sign, and span 0.42 eV, or 382% of r²SCAN+rVV10's value. RPBE, without dispersion, has the same sign as r²SCAN+rVV10."}, {"quantity": "segregation energy to the fourth atomic layer", "definition": "As for the value before, at this site.", "eV": {"r²SCAN+rVV10": -0.03, "HSE06-D3(BJ)": -0.04, "rev-vdW-DF2": -0.03, "RPBE": -0.04}, "agreement": "The slab's 3 methods with dispersion agree on the sign, and span 0.01 eV."}], "notes": ["HSE06-D3(BJ)'s values are less sure, since the program warned of the state “Si in the sixth atomic layer” (excitonic instability).", "In HSE06-D3(BJ) the total moment of 3 of the states doesn't fit the number of electrons, since levels are partly filled over the k-points. A state with a gap may lie lower in that method."], "states": {"about": "All of these are r²SCAN+rVV10's, unless a key names another method. An atom's number is its place in the cell, and a bonded neighbour is any atom within about 1.3 times the sum of the covalent radii, which at a saddle can be a mere contact. Atoms' moments are Hirshfeld's. A slab's gap and edges are those of the whole thin slab at its k-points, surface states and underside included, so they aren't the material's own. Those points omit Γ, so they can overstate even the slab's gap, and serve only to compare states. The dipole is the whole cell's, and is positive where its positive end is on top.", "each": [{"state": "Si in the second atomic layer (a fourfold site)", "formula": "Ga₅₇SiAs₅₉H₉", "forms_relaxed_by_dft": 2, "bonded_neighbours_Å": {"Si14": "Ga2 2.39, Ga4 2.39, Ga5 2.41, Ga26 2.45"}, "bader_charges_e": {"Si14": -0.32}, "gap_eV": {"r²SCAN+rVV10": 0.0, "HSE06-D3(BJ)": 0.0}, "dipole_e_Å": -0.04, "positions_Å": "Ga2 5.73 1.92 20.77; Ga4 9.30 3.99 20.76; Ga5 5.71 6.08 20.76; Si14 6.92 3.99 20.70; Ga26 6.92 3.99 18.25"}, {"state": "Si in the second atomic layer (a threefold site)", "formula": "Ga₅₇SiAs₅₉H₉", "forms_relaxed_by_dft": 1, "bonded_neighbours_Å": {"Si13": "Ga3 2.36, Ga4 2.36, Ga25 2.45"}, "bader_charges_e": {"Si13": -0.09}, "moments_muB": {"cell": 1.0, "Si13": 0.4}, "gap_eV": {"r²SCAN+rVV10": 0.49, "HSE06-D3(BJ)": 0.75}, "band_edges_from_the_vacuum_eV": {"r²SCAN+rVV10": {"highest_filled": -4.5, "lowest_empty": -4.01}, "HSE06-D3(BJ)": {"highest_filled": -4.6, "lowest_empty": -3.85}}, "dipole_e_Å": 0.05, "positions_Å": "Ga3 12.57 2.07 20.77; Ga4 9.33 3.92 20.78; Si13 10.24 1.75 20.66; Ga25 10.37 1.98 18.23"}, {"state": "Si in the fourth atomic layer", "formula": "Ga₅₇SiAs₅₉H₉", "forms_relaxed_by_dft": 4, "bonded_neighbours_Å": {"Si37": "Ga49 2.37, Ga25 2.38, Ga23 2.38, Ga26 2.39"}, "bader_charges_e": {"Si37": -0.17}, "gap_eV": {"r²SCAN+rVV10": 0.0, "HSE06-D3(BJ)": 0.0}, "dipole_e_Å": 0.01, "positions_Å": "Ga23 6.96 0.06 18.17; Ga25 10.30 1.99 18.17; Ga26 6.95 3.94 18.12; Si37 8.07 1.99 17.33; Ga49 8.06 2.01 14.96"}, {"state": "Si in the sixth atomic layer", "formula": "Ga₅₇SiAs₅₉H₉", "forms_relaxed_by_dft": 4, "bonded_neighbours_Å": {"Si63": "Ga49 2.37, Ga51 2.37, Ga75 2.38, Ga52 2.38"}, "bader_charges_e": {"Si63": -0.16}, "gap_eV": {"r²SCAN+rVV10": 0.0, "HSE06-D3(BJ)": 0.0}, "dipole_e_Å": 0.03, "positions_Å": "Ga49 8.10 2.07 14.83; Ga51 11.46 4.00 14.84; Ga52 8.10 5.92 14.84; Si63 9.23 3.99 14.03; Ga75 9.24 4.00 11.65"}]}, "notes_on_the_results": {"doubts": ["In at least one state a carrier lies partly on the slab's held underside, so the energies may differ from a thick crystal's."]}, "run_times": ["r²SCAN+rVV10 relaxation in our DFT code, with the learned potential PET-MAD choosing the steps, 11 runs (126 atoms): 2,435 to 8,080 s each on 32 vCPUs (AMD EPYC, Intel Xeon).", "r²SCAN+rVV10 single point in our DFT code, with a search for lower electronic states, 11 runs (126 atoms): 285 to 1,108 s each on 32 vCPUs (AMD EPYC, Intel Xeon).", "rev-vdW-DF2 single point in our DFT code, with a search for lower electronic states, 4 runs (126 atoms): 206 to 329 s each on 32 vCPUs (AMD EPYC, Intel Xeon).", "RPBE single point in our DFT code, with a search for lower electronic states, 4 runs (126 atoms): 177 to 247 s each on 32 vCPUs (AMD EPYC).", "HSE06-D3(BJ) single point in our DFT code, with a search for lower electronic states, 4 runs (126 atoms): 43 to 84 s each on one H100."]}